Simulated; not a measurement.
{"formula": "Ra2MgPuO6", "space_group": "Fm-3m", "property": "electric field gradients and quadrupole couplings", "method": {"name": "r²SCAN+U (U = 1 eV on Pu)", "program": "dft", "known_error": "In our tests on 74 crystals, none a known magnet or with a U, 83 quadrupole couplings lay typically 10% from the measured ones, but small ones can be far off, and in four salts with nearly degenerate d orbitals Fe's Mössbauer splittings were mostly 1.6 to 3 times too large."}, "notes": ["The gradients are for atoms at rest. Vzz is the tensor's principal value of largest size. A coupling is the size of eQVzz/h, for the isotope's tabulated quadrupole moment Q (Stone, IAEA, INDC(NDS)-0833, 2021).", "Spin–orbit coupling is left out, which can move the gradients at and beside Pu. In our tests it moved some heavy elements' by next to nothing, and Bi's in Bi₂Se₃ by over half.", "We haven't compared a gradient at Ra with measurement, so the known error doesn't cover it.", "The gradients are those of the magnetic state, whose order, uneven filling of the orbitals or slight distortion can give a site a gradient or an asymmetry that the structure's symmetry forbids. Where it makes a site's atoms differ, the largest is given. An NQR line leaves out the hyperfine field of that order, which would split it.", "The remaining notes are on the crystal's structure and ground state.", "Nearly all the compounds of Ra from which the hull is built are copies of like elements' compounds, so a missing competing phase is likelier than usual.", "With spin–orbit coupling a gap in r²SCAN+U is usually too narrow, so it needn't be nearer the real one than the gap without.", "r²SCAN+U can choose the wrong magnetic order, or give one to a crystal that really has none."], "caution": "The crystal's structure or ground state is in some doubt; see the notes after the results.", "structure": {"cell": {"a": 8.466}, "sites": [["Ra", "8c", 0.25, 0.25, 0.25], ["Mg", "4a", 0, 0, 0], ["Pu", "4b", 0.5, 0.5, 0.5], ["O", "24e", 0.2546, 0, 0]], "relaxed_in": "r²SCAN+U (U = 1 eV on Pu)", "starting_structure": "a guess, made by putting other elements into another crystal's structure, with its cell estimated from like compounds, by learned potentials and a fit to DFT's volumes"}, "values": {"sites": {"Ra": {"Vzz_1e21_V_per_m2": 2.09, "asymmetry": 0.01}, "Mg": {"Vzz_1e21_V_per_m2": 0.011, "asymmetry": 0.27, "isotope": "25Mg", "quadrupole_coupling_size_MHz": 0.054, "highest_NQR_line_MHz": 0.016}, "Pu": {"Vzz_1e21_V_per_m2": null}, "O": {"Vzz_1e21_V_per_m2": 3.96, "asymmetry": 0.47, "Vzz_axis": "along its bonds to Mg and Pu", "isotope": "17O", "quadrupole_coupling_size_MHz": 2.45, "highest_NQR_line_MHz": 0.708}}}, "ground_state": {"method": "r²SCAN+U", "program": "dft", "energy_above_hull_meV_per_atom": 0, "magnetic_order": "antiferromagnetic"}, "notes_on_the_results": {"notes": ["In 10²¹ V/m², Vzz comes out as +8.79 (asymmetry 0.02) at Pu. That isn't given as a value, since the f shell may be partly filled, and this calculation can't be relied on for which of its orbitals are filled.", "By Löwdin's projections, O's p orbital along the axis of Vzz holds 1.57 electrons, and the two across it 1.66 each on average. These counts move charge from anions to cations, so they compare only between sites with like neighbours, and to about 0.03 electron. In our tests an imbalance of under 0.2 electron followed the gradient poorly.", "The remaining notes are on the crystal's structure and ground state.", "The ground state's moments on plutonium are the spins alone, without the orbital moments that spin–orbit coupling brings. The real moments on plutonium, and their order, may be quite different, or they may vanish.", "An order of the f orbitals strains the crystal by up to 0.4%, which is averaged out in the structure that is given.", "The electrons with a U may settle in several states, and this is the lowest that a search found in this cell."]}, "run_times": {"this_property": ["r²SCAN+U single point with electric field gradients (20 atoms, 160 k-points, spin-polarised): 38 s on 16 vCPUs (Intel Xeon).", "r²SCAN+U single point (20 atoms, 160 k-points, spin-polarised): 65 s on 16 vCPUs (Intel Xeon).", "Together these used 27 vCPU-minutes."]}}